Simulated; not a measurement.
{"formula": "AgCr2S4", "space_group": "C2/m", "property": "orbital make-up of the electronic states", "method": {"name": "r²SCAN, with Löwdin's projections of the states", "program": "our DFT code", "known_error": "In our tests on 61 crystals, our DFT code and VASP agreed within 0.05 eV on a centre and 1 point on a share nine times in ten, but another choice of orbitals often changes a share by 10 to 60% of itself, and typically moves a centre by 0.1 eV, or by 0.3 for an early metal's d and 0.7 for a metal's p."}, "notes": ["Our DFT code projects the states on free atoms' orbitals, made orthogonal by Löwdin's method, and our own script averages over energy, so counts and shares are approximate.", "A shell's centre is the mean energy of the middle 80% of its filled states, over all its element's atoms, and its marks are the means around their 10% and 90% points. Its count includes its share of the bonds, so a formally empty shell has one too.", "Energies are from the Fermi level, and states are counted down to −12 eV, or −17 for Cr 3d and S 3p. A shell may have gaps between its marks, so its centre is a mean and needn't be a level. Weight in a distant band can pull a mark far out, and the centre too.", "Densities of states are of both spins, and are converged to about 5%, except beside narrow peaks and in dips. Those at the Fermi level are averaged over about 0.1 eV, so beside a steep edge they take in its tail.", "The rest of the states lies in shells that aren't named, such as most elements' outer s, or in no orbital, as between the atoms. Most metals' empty p shells aren't projected on, so their neighbours' counts and shares take in part of that weight.", "The remaining notes are on the crystal's structure and ground state.", "Without a U, r²SCAN can turn an insulating sulfide or selenide with moments into a metal, as r²SCAN did GaV₄S₈ in our tests, though most such metals had no gap in HSE06 either.", "r²SCAN can give a metal moments that are too large, or that the real one lacks, and can choose the wrong order."], "caution": "The crystal's structure or ground state is in some doubt; see the notes after the results.", "values": {"filled_shells": {"Ag 4d": {"electrons_per_atom": 9.7, "centre_eV": -3.64, "lower_mark_eV": -5.0, "upper_mark_eV": -1.8}, "Cr 3d": {"electrons_per_atom": 4.7, "centre_eV": -2.22, "lower_mark_eV": -5.7, "upper_mark_eV": -0.6}, "S 3p": {"electrons_per_atom": 4.6, "centre_eV": -3.07, "lower_mark_eV": -5.2, "upper_mark_eV": -0.8}}, "states_at_the_fermi_level_per_eV_per_atom": 0.4, "mean_states_per_eV_per_atom_in_ranges_from_the_fermi_level": {"−1.5 to 0 eV": 0.83, "−0.3 to 0 eV": 0.54, "0 to 0.3 eV": 0.29, "0 to 1.5 eV": 0.099}, "shares_at_the_fermi_level_percent": {"S 3p": 60, "Cr 3d": 28, "Ag 4d": 8, "the rest": 3}, "states_at_the_fermi_level_per_eV_per_atom_of_its_element": {"Ag 4d": 0.22, "Cr 3d": 0.39, "S 3p": 0.42}}, "structure": {"cell": {"a": 13.773, "b": 3.492, "c": 5.97, "beta": 116.23}, "sites": [["Ag", "2a", 0, 0, 0], ["Cr", "4i", 0.2584, 0, 0.2721], ["S", "4i", 0.1376, 0, 0.4668], ["S", "4i", 0.3503, 0, 0.014]], "relaxed_in": "r²SCAN", "starting_structure": "a calculated one from the Alexandria database"}, "ground_state": {"method": "r²SCAN", "program": "our DFT code", "energy_above_hull_meV_per_atom": 47, "magnetic_order": "ferromagnetic"}, "notes_on_the_results": {"notes": ["Within 1.5 eV of the Fermi level the density of states, per eV and atom and averaged over about 0.1 eV, is highest (1.18) at −1.05 eV. Unaveraged, it is under 0.002, as in a gap or a very light band, from about +0.68 to +1.28 eV.", "The remaining notes are on the crystal's structure and ground state.", "Another structure of this formula, one from the Materials Project in space group Fd-3m, lies 42 meV per atom below the crystal."]}, "run_times": {"this_property": ["Our DFT code, r²SCAN single point with density of states (7 atoms, 847 k-points, 4,800-point k-mesh for the density of states, spin-polarised): 77 s on 16 vCPUs (AMD EPYC)."]}}